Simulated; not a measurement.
{"formula": "TlMnF3", "space_group": "Pm-3m", "property": "phonon spectrum", "method": {"name": "harmonic phonons by finite displacements in r²SCAN+U", "program": "The DFT code for the forces and phonopy 4.13 for the interpolation, with our own scripts for the force constants and sums", "known_error": "In our tests of r²SCAN on magnetic insulators, mostly with a U, the highest optical frequency at Γ, without any longitudinal shift, was typically 1% from the measured one and at worst 35% (17 crystals), and the entropy, which lacks the spins' part, up to 22% too low (4)."}, "notes": ["The force constants are from frozen waves at 6 distinct wavevectors, on a superlattice that is at least 14 Å across.", "The LO–TO splitting is from Born charges and ε∞ found by perturbation theory with PBEsol+U, on the crystal as relaxed in PBEsol+U, with a U of 3.9 eV on Mn, so the longitudinal modes and the highest frequency are less sure than the rest.", "The optical frequencies at Γ are without the shift of the longitudinal modes.", "The sums over the modes are given whether or not the crystal survives to each temperature, and leave out anharmonicity, thermal expansion and the spins' part.", "An instability between the calculated wavevectors could be missed, as could a weak one to a uniform strain.", "The Debye temperature is that of a Debye spectrum with the same mean frequency, and can lie far from the usual one, which rests on the sound waves.", "The dispersion's lines are in the reciprocal axes of the conventional cell, and run from Γ up to the wave that doubles the primitive cell. A point with * is interpolated, which is least sure for the lowest branches, and can make a real mode imaginary. At ζ = 0 the longitudinal modes have their shift for that direction.", "The vibrations are calculated without spin–orbit coupling, which can shift them with such heavy atoms.", "The remaining notes are on the crystal's structure and ground state.", "In our tests on five chlorides and bromides, the gap in r²SCAN with a U was up to 1.5 eV too narrow. We have tested no fluoride, whose gap may be several eV too narrow.", "With spin–orbit coupling a gap in r²SCAN+U is usually too narrow, so it needn't be nearer the real one than the gap without.", "r²SCAN+U can choose the wrong magnetic order, or give one to a crystal that really has none."], "structure": {"cell": {"a": 4.242}, "sites": [["Tl", "1a", 0, 0, 0], ["Mn", "1b", 0.5, 0.5, 0.5], ["F", "3c", 0, 0.5, 0.5]], "relaxed_in": "r²SCAN+U (U = 1.7 eV on Mn)", "starting_structure": "a calculated one from the Materials Project"}, "values": {"has_imaginary_modes": false, "highest_frequency_cm-1": 479, "optical_frequencies_at_gamma_cm-1": [55, 55, 55, 129, 129, 129, 151, 151, 151, 380, 380, 380], "highest_longitudinal_frequency_at_gamma_cm-1": 439, "frequencies_at_zone_boundary_cm-1": {"M": [36, 43, 43, 72, 115, 121, 121, 151, 151, 237, 241, 241, 293, 377, 449], "X": [36, 36, 70, 86, 86, 129, 129, 140, 161, 161, 180, 302, 379, 379, 396], "R": [46, 46, 46, 63, 63, 63, 161, 161, 161, 241, 241, 241, 293, 293, 479]}, "dispersion_cm-1": {"(ζ, 0, 0)": {"ζ = 0": [0, 0, 0, 55, 55, 92, 129, 129, 129, 151, 151, 240, 380, 380, 439], "ζ = 1/8*": [18, 18, 36, 59, 59, 110, 131, 131, 131, 151, 151, 244, 380, 380, 436], "ζ = 1/4*": [30, 30, 56, 69, 69, 134, 134, 135, 146, 153, 153, 260, 380, 380, 425], "ζ = 3/8*": [35, 35, 67, 80, 80, 132, 132, 139, 158, 158, 171, 286, 379, 379, 407], "ζ = 1/2": [36, 36, 70, 86, 86, 129, 129, 140, 161, 161, 180, 302, 379, 379, 396]}, "(ζ, ζ, 0)": {"ζ = 0": [0, 0, 0, 55, 55, 92, 129, 129, 129, 151, 151, 240, 380, 380, 439], "ζ = 1/8*": [23, 26, 46, 63, 68, 110, 126, 133, 138, 151, 161, 248, 371, 380, 440], "ζ = 1/4": [34, 36, 56, 84, 86, 119, 140, 140, 153, 164, 189, 260, 344, 379, 443], "ζ = 3/8*": [35, 41, 49, 82, 105, 118, 132, 148, 153, 206, 223, 258, 312, 378, 447], "ζ = 1/2": [36, 43, 43, 72, 115, 121, 121, 151, 151, 237, 241, 241, 293, 377, 449]}, "(ζ, ζ, ζ)": {"ζ = 0": [0, 0, 0, 55, 55, 92, 129, 129, 129, 151, 151, 240, 380, 380, 439], "ζ = 1/8*": [28, 28, 50, 72, 72, 113, 122, 139, 139, 160, 160, 251, 370, 370, 445], "ζ = 1/4*": [40, 40, 49, 92, 92, 104, 153, 153, 168, 187, 187, 248, 344, 344, 461], "ζ = 3/8*": [45, 45, 45, 79, 82, 82, 158, 158, 188, 221, 221, 228, 312, 312, 475], "ζ = 1/2": [46, 46, 46, 63, 63, 63, 161, 161, 161, 241, 241, 241, 293, 293, 479]}}, "density_of_states": {"bin_width_cm-1": 25, "percent_of_modes": [0, 16, 6, 10, 9, 10, 13, 5, 4, 3, 4, 2, 3, 3, 5, 2, 0, 3, 3, 0]}, "mean_frequency_cm-1": 177, "mean_frequency_by_element_cm-1": {"Tl": 46, "Mn": 204, "F": 212}, "debye_temperature_of_the_mean_frequency_K": 339, "widest_gap_cm-1": 16, "branch_groups": [{"branches": 14, "range_cm-1": [0, 380], "kinetic_energy_percent": {"F": 58, "Tl": 21, "Mn": 21}}, {"branches": 1, "range_cm-1": [396, 479], "kinetic_energy_percent": {"F": 91}}], "zero_point_energy_meV_per_atom": 32.9, "vibrational_free_energy_meV_per_atom": {"50 K": 32, "100 K": 26, "200 K": 4, "298 K": -29, "600 K": -172, "1000 K": -420}, "vibrational_entropy_J_per_K_mol_atoms": {"50 K": 6.2, "100 K": 14.7, "200 K": 27.6, "298 K": 36.5, "600 K": 53.1, "1000 K": 65.7}, "isochoric_heat_capacity_J_per_K_mol_atoms": {"50 K": 9.0, "100 K": 15.6, "200 K": 21.1, "298 K": 23.0, "600 K": 24.4, "1000 K": 24.7}, "isochoric_specific_heat_at_298_K_J_per_g_K": 0.363, "mean_on_site_force_constant_N_per_m": {"Tl": 32, "Mn": 157, "F": 66}, "rms_displacement_along_one_axis_at_298_K_Å": {"Tl": 0.146, "Mn": 0.087, "F": 0.146}, "rms_displacement_along_one_axis_at_0_K_Å": {"Tl": 0.045, "Mn": 0.043, "F": 0.076}}, "ground_state": {"method": "r²SCAN+U", "program": "dft", "energy_above_hull_meV_per_atom": 0, "magnetic_order": "antiferromagnetic"}, "notes_on_the_results": {"notes": ["The zone's boundary is listed only where a wave doubles the cell. The softest mode there has 100% of its kinetic energy on Tl. Tl moves furthest.", "The forces are those of its calculated antiferromagnetic order at 0 K."]}, "run_times": {"this_property": ["r²SCAN+U single point (10 atoms, 128 k-points, spin-polarised): 16 s on 4 vCPUs (Intel Xeon).", "r²SCAN+U single point, 15 runs (spin-polarised): from 6 s (10 atoms, 128 k-points) to 43 s (40 atoms, 32 k-points) on 16 vCPUs, summing to 4.5 min.", "PBEsol+U single point (10 atoms, 4×4×4 k-mesh, spin-polarised): 9 s on 4 vCPUs (Intel Xeon).", "PBEsol+U relaxation, 2 runs (10 atoms, spin-polarised): 11 s (4×4×4 k-mesh, 4 steps) and 13 s (7×7×7 k-mesh, 2 steps) on 4 vCPUs (Intel Xeon).", "PBEsol+U single point with band energies, 3 runs (10 atoms, 7×7×7 k-mesh, spin-polarised): from 14 s (bands at 21 k-points) to 22 s (bands at 34 k-points) on 4 vCPUs (Intel Xeon), summing to 52 s.", "PBEsol+U DFPT permittivity and Born charges with their ground state (10 atoms, 4×4×4 k-mesh, further k-points of its own for the field's response, spin-polarised): 34 s on 4 vCPUs (Intel Xeon).", "phonopy, phonon spectrum and thermal properties from given force constants (5 atoms): 1 s on 4 vCPUs (AMD EPYC).", "phonopy, phonon density of states from given force constants (5 atoms): 2 s on 4 vCPUs (AMD EPYC).", "phonopy, phonon dispersion from given force constants (5 atoms): 1 s on 4 vCPUs (AMD EPYC).", "Together these used 82 vCPU-minutes."]}}